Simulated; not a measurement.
{"material": "amorphous Al₄₉Si₃₂Hf₁₉ oxynitride with 20% N", "family": "amorphous high-κ oxides", "design": {"base": "Al", "second": "Si", "second_percent": 32, "third": "Hf", "third_percent": 19, "fourth": null, "fourth_percent": 0, "nitrogen": 20}, "nominal_atomic_percent": {"Al": 18.88, "Hf": 7.32, "N": 12.29, "O": 49.18, "Si": 12.33}, "method": "One cell of this glass, which learned potentials quenched from the melt and DFT then relaxed. One cell's values scatter about the glass's. Springs kept the hot anions from pairing. So fast a quench leaves more disorder than a real glass has, and the composition may really crystallise or unmix. VASP then calculated the cells in r²SCAN+rVV10 at one k-point, without spin. A cell counts as relaxed if no force is over 0.15 eV/Å. A learned potential proposes how the ions follow a strain or a field, and directions in which it slides are pinned. That can leave one cell's modulus a fifth too high. The moduli are Voigt's averages, an upper bound. Neighbours are counted within 1.32 times the cation's usual distance to its three nearest anions, and their means are over the cations. The mean bond length averages each kind of bond's median. The formation energy is from the elements' crystals and molecules, whose runs had their own cutoff and k-meshes, with no correction. The electrons' responses are plain r²SCAN's. The spectrum is of independent electrons on a finer mesh, with the empty bands raised by HSE06's shift. Tauc's line is fitted where α is 30,000 to 200,000 per cm, and no gap is given where it ends well below the cells' lowest transitions. The index is at 633 nm, from ε∞ in a finite field, with that spectrum's dispersion.", "check_against_measurements": {"summary": "Against measurements on dense films and bulk glasses of oxides and oxynitrides, this method's mean error, and its root-mean-square error in a change, were: density 1% low and 5% (45 cases); Young's modulus 18% low and 21% (29 cases); index 1% high and 3% (34 cases); dielectric constant κ 3% low and 37% (76 cases); Tauc gap 13% low and 23% (31 cases, and 1 with no value). Over amorphous materials of all sorts, they were 1% high and 2% for 50 bond lengths, and 1% high and 13% for 53 coordination numbers. No formation energy or thermal conductivity was compared.", "properties": {"density": {"bar": "met", "least_change_taken_as_resolved": "12%"}, "Young's modulus": {"bar": "missed, with an error in a change of 21% (23% among films), against a bar of 11% and 64% for predicting no change", "least_change_taken_as_resolved": "26%"}, "refractive index": {"bar": "missed, with an error in a change of 4.1% among films, against a bar of 3.5% and 19% for predicting no change", "least_change_taken_as_resolved": "7%"}, "dielectric constant κ": {"bar": "missed, with an error in a change of 37% (45% among films), against a bar of 15% and 90% for predicting no change", "least_change_taken_as_resolved": "57%"}, "Tauc gap": {"bar": "missed, with an error in a change of 23%, against a bar of 9% and 39% for predicting no change", "least_change_taken_as_resolved": "26%"}, "mean bond length": {"bar": "missed, with an error in a change of 2.7% among films, against a bar of 2% and 22% for predicting no change", "least_change_taken_as_resolved": "4%"}, "mean coordination number": {"bar": "missed, with an error in a change of 13% (15% among films), against a bar of 10% and 69% for predicting no change", "least_change_taken_as_resolved": "17%"}}}, "atoms_in_the_cell": {"Al": 18, "Hf": 7, "N": 12, "O": 47, "Si": 12}, "density_g_per_cm3": 4.46, "youngs_modulus_gpa": 154.747, "mean_coordination": 4.568, "mean_bond_length_angstrom": 1.851, "formation_energy_ev_per_atom": -2.77, "bulk_modulus_gpa": 119.997, "shear_modulus_gpa": 60.21, "failures": [], "structure_from_the_learned_potential": {"cubic_cell_side_angstrom": 10.382, "positions_angstrom": {"Al": [[4.861, 9.94, 4.394], [0.526, 2.722, 1.622], [6.571, 3.127, 7.393], [7.16, 7.655, 3.587], [7.639, 2.383, 1.579], [4.723, 5.63, 3.378], [3.979, 4.679, 8.021], [5.026, 2.169, 9.667], [4.415, 9.549, 10.116], [3.848, 7.81, 7.781], [0.266, 3.664, 4.72], [3.536, 1.757, 6.857], [2.691, 9.159, 2.41], [9.646, 10.253, 0.608], [9.141, 2.657, 9.447], [7.568, 10.146, 9.167], [1.881, 1.421, 4.19], [10.087, 8.95, 8.294]], "Hf": [[3.816, 1.643, 1.796], [1.719, 1.092, 9.617], [6.409, 9.985, 1.986], [5.119, 2.775, 4.211], [3.554, 4.693, 0.899], [9.434, 6.278, 5.476], [7.329, 7.616, 7.906]], "N": [[4.963, 6.011, 1.548], [5.204, 0.947, 3.201], [1.116, 0.071, 5.119], [4.194, 3.605, 2.633], [0.699, 5.343, 4.584], [3.718, 0.961, 10.242], [0.569, 2.543, 6.16], [7.031, 9.664, 7.486], [9.49, 7.274, 7.386], [9.213, 3.405, 0.907], [8.913, 7.38, 3.885], [5.317, 1.781, 7.881]], "O": [[6.38, 9.178, 3.946], [5.005, 4.705, 5.005], [9.602, 8.835, 1.626], [9.446, 5.489, 9.57], [7.278, 2.836, 3.292], [9.848, 10.337, 7.196], [5.613, 4.649, 7.299], [8.646, 0.99, 9.769], [4.348, 3.878, 9.602], [8.971, 1.348, 5.0], [3.244, 9.091, 4.218], [6.086, 2.265, 0.697], [7.456, 5.406, 0.972], [6.752, 2.654, 5.691], [6.888, 7.867, 1.803], [2.796, 3.456, 7.428], [0.92, 7.388, 9.124], [1.904, 8.708, 0.934], [4.619, 9.488, 8.306], [8.912, 4.033, 4.925], [2.157, 3.008, 0.945], [1.219, 7.642, 5.346], [7.988, 3.206, 8.315], [3.194, 6.322, 3.787], [3.525, 7.994, 9.632], [0.588, 4.975, 7.559], [0.511, 2.732, 8.897], [2.396, 0.59, 2.694], [9.867, 6.112, 1.69], [0.408, 1.14, 0.976], [0.78, 2.635, 3.389], [2.324, 0.972, 7.78], [6.211, 9.944, 10.313], [4.765, 0.253, 5.984], [6.393, 7.029, 9.607], [3.246, 6.168, 7.883], [3.316, 2.135, 5.082], [2.751, 8.813, 6.849], [6.006, 6.576, 4.298], [4.333, 9.385, 1.607], [0.509, 9.914, 9.549], [5.405, 7.232, 6.82], [8.091, 0.659, 1.813], [8.604, 8.737, 9.33], [2.143, 6.001, 0.504], [1.154, 7.604, 2.944], [7.488, 6.043, 6.299]], "Si": [[1.12, 3.409, 7.494], [8.065, 2.662, 4.725], [9.021, 5.144, 0.728], [5.562, 0.06, 7.397], [2.029, 9.067, 5.477], [5.866, 5.86, 5.937], [10.276, 0.902, 5.992], [9.927, 7.554, 2.5], [6.346, 6.609, 0.809], [2.121, 7.499, 10.295], [10.347, 6.217, 8.435], [1.683, 6.578, 4.158]]}}, "structure_relaxed_by_dft": {"cubic_cell_side_angstrom": 10.367, "positions_angstrom": {"Al": [[4.847, 9.925, 4.392], [0.531, 2.729, 1.634], [6.575, 3.137, 7.396], [7.142, 7.621, 3.585], [7.616, 2.389, 1.583], [4.703, 5.56, 3.355], [3.979, 4.672, 8.01], [5.011, 2.166, 9.649], [4.424, 9.533, 10.101], [3.851, 7.806, 7.769], [0.283, 3.645, 4.723], [3.511, 1.736, 6.842], [2.703, 9.144, 2.409], [9.614, 10.264, 0.636], [9.143, 2.655, 9.441], [7.565, 10.128, 9.142], [1.884, 1.39, 4.163], [10.076, 8.92, 8.288]], "Hf": [[3.831, 1.679, 1.787], [1.711, 1.071, 9.63], [6.4, 9.95, 1.985], [5.102, 2.766, 4.237], [3.543, 4.714, 0.886], [9.438, 6.245, 5.465], [7.322, 7.607, 7.881]], "N": [[4.941, 6.024, 1.528], [5.202, 0.952, 3.204], [1.099, 0.056, 5.096], [4.211, 3.64, 2.651], [0.705, 5.32, 4.524], [3.719, 0.954, 10.23], [0.552, 2.528, 6.172], [7.032, 9.668, 7.451], [9.481, 7.258, 7.37], [9.203, 3.406, 0.911], [8.903, 7.369, 3.891], [5.312, 1.785, 7.864]], "O": [[6.343, 9.13, 3.951], [4.942, 4.686, 5.047], [9.57, 8.828, 1.621], [9.461, 5.479, 9.558], [7.275, 2.851, 3.288], [9.836, 10.293, 7.179], [5.623, 4.656, 7.316], [8.639, 0.989, 9.748], [4.334, 3.871, 9.592], [8.951, 1.352, 4.996], [3.234, 9.077, 4.216], [6.054, 2.264, 0.71], [7.438, 5.394, 0.943], [6.745, 2.678, 5.694], [6.887, 7.846, 1.797], [2.798, 3.447, 7.42], [0.924, 7.394, 9.097], [1.908, 8.726, 0.926], [4.626, 9.478, 8.29], [8.912, 4.039, 4.935], [2.171, 3.014, 0.968], [1.213, 7.609, 5.342], [7.997, 3.227, 8.311], [3.204, 6.331, 3.767], [3.521, 7.992, 9.613], [0.594, 4.962, 7.534], [0.522, 2.735, 8.909], [2.419, 0.584, 2.673], [9.848, 6.113, 1.687], [0.405, 1.155, 0.982], [0.783, 2.612, 3.393], [2.297, 0.976, 7.784], [6.218, 9.929, 10.297], [4.738, 0.271, 5.976], [6.371, 7.028, 9.574], [3.245, 6.163, 7.892], [3.284, 2.123, 5.072], [2.732, 8.798, 6.849], [6.024, 6.483, 4.259], [4.351, 9.353, 1.603], [0.479, 9.897, 9.548], [5.389, 7.232, 6.784], [8.079, 0.668, 1.804], [8.572, 8.697, 9.294], [2.114, 6.006, 0.504], [1.156, 7.619, 2.938], [7.482, 6.04, 6.278]], "Si": [[1.123, 3.388, 7.493], [8.053, 2.673, 4.721], [9.008, 5.138, 0.724], [5.563, 0.07, 7.376], [2.015, 9.048, 5.47], [5.853, 5.844, 5.917], [10.257, 0.889, 5.985], [9.909, 7.553, 2.501], [6.329, 6.601, 0.795], [2.112, 7.507, 10.278], [10.34, 6.21, 8.41], [1.691, 6.567, 4.136]]}}, "run_times": ["melt and quench on the learned potential PET-MAD-S 1.6 (with VASP's single points, to correct its pressure), 6 runs (96 to 101 atoms): 10,241 to 10,900 s each on 4 vCPUs (AMD EPYC).", "r²SCAN+rVV10 relaxation in VASP, 6 runs (96 to 101 atoms): 216 to 3,542 s each on 16 vCPUs (AMD EPYC, Intel Xeon).", "r²SCAN response to a field in VASP, 4 runs (96 to 101 atoms): 949 to 1,003 s each on 16 vCPUs (AMD EPYC).", "r²SCAN+rVV10 force constants in VASP, 4 runs (96 to 101 atoms): 590 to 704 s each on 16 vCPUs (AMD EPYC, Intel Xeon).", "r²SCAN+rVV10 elastic constants in VASP, 6 runs (96 to 101 atoms): 551 to 1,048 s each on 16 vCPUs (AMD EPYC, Intel Xeon).", "HSE06 levels in VASP, 4 runs (96 to 101 atoms): 135 to 229 s each on 16 vCPUs (AMD EPYC).", "r²SCAN optical spectrum in VASP, 4 runs (96 to 101 atoms): 292 to 670 s each on 16 vCPUs (AMD EPYC, Intel Xeon)."]}